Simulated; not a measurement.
{"formula": "GdCuOTe", "space_group": "P4/nmm", "property": "electric field gradients and quadrupole couplings", "method": {"name": "r²SCAN", "program": "dft", "known_error": "In our tests on 74 crystals, none a known magnet or with a U, 83 quadrupole couplings lay typically 10% from the measured ones, but small ones can be far off, and in four salts with nearly degenerate d orbitals Fe's Mössbauer splittings were mostly 1.6 to 3 times too large."}, "notes": ["The gradients are for atoms at rest. Vzz is the tensor's principal value of largest size. A coupling is the size of eQVzz/h, for the isotope's tabulated quadrupole moment Q (Stone, IAEA, INDC(NDS)-0833, 2021).", "Spin–orbit coupling is left out, which can move the gradients at and beside Gd and Te. In our tests it moved some heavy elements' by next to nothing, and Bi's in Bi₂Se₃ by over half.", "The gradient at Gd is less sure than the known error says: in our tests on three metals, Gd's was 0.4 to 1.6 times the measured one.", "The gradients are those of the magnetic state, whose order, uneven filling of the orbitals or slight distortion can give a site a gradient or an asymmetry that the structure's symmetry forbids. Where it makes a site's atoms differ, the largest is given. An NQR line leaves out the hyperfine field of that order, which would split it.", "The remaining notes are on the crystal's structure and ground state.", "The gap in r²SCAN is typically 20 to 30% too narrow, by our tests.", "With spin–orbit coupling a gap in r²SCAN is usually too narrow, so it needn't be nearer the real one than the gap without.", "r²SCAN can choose the wrong magnetic order, or give one to a crystal that really has none."], "structure": {"origin_choice": 2, "cell": {"a": 4.021, "c": 9.378}, "sites": [["Gd", "2c", 0.25, 0.25, 0.3818], ["Cu", "2a", 0.75, 0.25, 0], ["O", "2b", 0.75, 0.25, 0.5], ["Te", "2c", 0.25, 0.25, 0.8167]], "relaxed_in": "r²SCAN", "starting_structure": "a calculated one from the Open Quantum Materials Database"}, "values": {"sites": {"Gd": {"Vzz_1e21_V_per_m2": 16.4, "asymmetry": 0.0, "isotope": "155Gd", "quadrupole_coupling_size_MHz": 503, "highest_NQR_line_MHz": 251}, "Cu": {"Vzz_1e21_V_per_m2": -0.64, "asymmetry": 0.0, "Vzz_axis": "along c", "isotope": "63Cu", "quadrupole_coupling_size_MHz": 3.43, "highest_NQR_line_MHz": 1.71}, "O": {"Vzz_1e21_V_per_m2": 0.34, "asymmetry": 0.0, "isotope": "17O", "quadrupole_coupling_size_MHz": 0.208, "highest_NQR_line_MHz": 0.062}, "Te": {"Vzz_1e21_V_per_m2": 9.07, "asymmetry": 0.0}}}, "ground_state": {"method": "r²SCAN", "program": "dft", "energy_above_hull_meV_per_atom": 33, "magnetic_order": "antiferromagnetic"}, "notes_on_the_results": {"notes": ["By Löwdin's projections, Cu's d orbitals hold 9.86 electrons, and dxy + dx²−y² − (dxz + dyz)/2 − dz² is 0.00, with z along the axis of Vzz. These counts move charge from anions to cations, so they compare only between sites with like neighbours, and to about 0.03 electron. A positive imbalance makes Vzz more positive, but uneven p orbitals, which aren't counted, often outweigh it."]}, "run_times": {"this_property": ["r²SCAN single point with electric field gradients (8 atoms, 256 k-points, spin-polarised): 2.6 min on 4 vCPUs (Intel Xeon).", "r²SCAN single point (8 atoms, 256 k-points, spin-polarised): 2.5 min on 4 vCPUs (Intel Xeon).", "Together these used 20 vCPU-minutes."]}}